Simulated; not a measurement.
{"formula": "Cr8N", "space_group": "P4_2/mnm", "property": "relaxed structure and formation energy", "method": {"name": "r²SCAN", "program": "dft", "known_error": "On magnetic metals in our tests, it missed measured formation enthalpies by 0.08 eV per atom and volumes by 2% on average. Its competing phases and elements may have used any of our builds. Put on one zero, their energies agreed within 0.13 meV per atom in nine of ten, but about one magnetic run in fifty ended in another state."}, "notes": ["A learned potential took the relaxation's first steps, and DFT finished it. No distortion of lower symmetry was looked for, except any that an order of spins or orbitals brings, so the crystal may be unstable against one.", "The hull is built from a list of measured and predicted phases of these elements, in the same method. Most of those were relaxed by a learned potential and then loosely by DFT, which in a few left the potential's cell as it was.", "In our tests the cohesive energies of 22 transition metals missed by 0.4 eV per atom on average, and a compound carries its elements' errors in proportion.", "The states at the Fermi level are averaged over about 0.1 eV.", "A label such as Cr1 counts that element's sites, in the structure's order.", "The formation energy is relative to antiferromagnetic bcc Cr and N₂ molecules.", "Our list of phases has no other structure of this formula, so none was compared.", "r²SCAN can give a metal moments that are too large, or that the real one lacks, and can choose the wrong order.", "r²SCAN puts the magnetic metals Cr, Fe and Co too low in energy beside many of their compounds, so this crystal's energy above the hull may be too high."], "structure": {"cell": {"a": 8.621, "c": 2.947}, "sites": [["Cr", "4f", 0.1583, 0.1583, 0], ["Cr", "4f", 0.3903, 0.3903, 0], ["Cr", "8i", 0.1143, 0.6303, 0], ["N", "2a", 0, 0, 0]], "relaxed_in": "r²SCAN", "before_relaxation": {"source": "a guess, made by putting other elements into another crystal's structure, and relaxing or resizing it with learned potentials", "space_group": "P4_2/mnm", "cell": {"a": 8.478, "c": 2.899}, "sites": [["Cr", "4f", 0.158, 0.158, 0], ["Cr", "4f", 0.3867, 0.3867, 0], ["Cr", "8i", 0.1166, 0.6272, 0], ["N", "2a", 0, 0, 0]]}}, "values": {"formation_energy_eV_per_atom": -0.087, "energy_above_hull_meV_per_atom": 104, "cohesive_energy_eV_per_atom": 3.72, "band_gap_eV": 0.0, "states_at_fermi_level_per_eV_per_atom": 0.47, "unenhanced_sommerfeld_coefficient_mJ_per_K2_per_mol_of_atoms": 1.1, "density_g_per_cm3": 6.52, "volume_Å3_per_atom": 12.17, "magnetic_order": "antiferromagnetic", "kind_of_order_is_decided_in_this_method": true, "net_moment_μB_per_formula_unit": 0.0, "dimensions_of_bonding": 3, "is_polar": false, "nearest_neighbours_Å": {"Cr–N": 1.93, "Cr–Cr": 2.46}, "neighbours": {"Cr1": "1 N at 1.93 Å and 13 Cr (4 at 2.46 and 9 at 2.77 to 2.97 Å)", "Cr2": "2 N at 1.99 Å (96° apart) and 12 Cr at 2.67 to 2.95 Å", "Cr3": "12 Cr at 2.46 to 2.99 Å", "N": "6 Cr (2 at 1.93 and 4 at 1.99 Å) [NCr₆ octahedron, angles 84 to 96°]"}, "lowest_mixture_of_other_formulas": [{"formula": "Cr", "share_of_atoms": 0.778}, {"formula": "CrN", "space_group": "Fm-3m", "share_of_atoms": 0.222, "formation_energy_eV_per_atom": -0.862, "structure_is_from": "the Materials Project"}], "energy_above_that_mixture_meV_per_atom": 104}, "notes_on_the_results": {"notes": ["The relaxed crystal is itself among the listed phases, one built by analogy with a form of V₈N."]}, "run_times": {"relaxation_and_ground_state": ["The learned potential PET-OMat, first guess at the structure, which DFT may not use (18 atoms): 10 s on 4 vCPUs (AMD EPYC).", "r²SCAN single point, 2 runs (18 atoms): 14 s (224 k-points, light settings) and 33 s (72 k-points, spin-polarised) on 4 vCPUs (AMD EPYC).", "r²SCAN single point, 29 runs (spin-polarised): from 12 s (18 atoms, 224 k-points, light settings) to 44 s (36 atoms, 160 k-points, light settings) on 16 vCPUs (AMD EPYC), summing to 13 min.", "r²SCAN relaxation, 7 runs (18 atoms, spin-polarised): from 32 s (162 k-points, 2 steps) to 2.3 min (384 k-points, 12 steps) on 16 vCPUs (AMD EPYC), summing to 8.8 min.", "r²SCAN single point, 44 runs (18 atoms, spin-polarised, light settings): from 41 s to 17 min (both of those: 224 k-points) on 16 vCPUs, summing to 3.3 h.", "r²SCAN single point, 16 runs (18 atoms, 224 k-points, spin-polarised, light settings): 2.7 to 7.9 min each on 32 vCPUs (AMD EPYC), summing to 67 min.", "r²SCAN single point (18 atoms, 40 k-points, spin-polarised): 77 s on 4 vCPUs (AMD EPYC).", "r²SCAN single point, 5 runs (spin-polarised): from 19 s to 57 s (both of those: 18 atoms, 224 k-points, light settings) on 16 vCPUs (AMD EPYC), summing to 2.8 min.", "r²SCAN relaxation, 2 runs (18 atoms, spin-polarised): 61 s (162 k-points, 12 steps) and 67 s (450 k-points, 6 steps) on 16 vCPUs (AMD EPYC).", "r²SCAN single point with band energies (18 atoms, 384 k-points, bands at 191 k-points, spin-polarised): 46 s on 16 vCPUs (AMD EPYC).", "Together these used 95 vCPU-hours."]}}